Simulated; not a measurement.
{"formula": "LiGaTeS", "space_group": "Cc", "property": "effective masses", "method": {"name": "r²SCAN without spin–orbit coupling or phonons, as the bare bands' conductivity masses, averaged over each edge's carriers at 300 K", "program": "The DFT code and BoltzTraP2 26.3.1", "known_error": "In our tests against HSE06 with spin–orbit coupling, r²SCAN's mean masses were 8% off for the electrons of 12 semiconductors and 13% off for the holes of nine, which were mostly too light."}, "notes": ["A carrier's mass is the harmonic mean over directions.", "The distance to the next band is the least at one k-point, among the states within 0.1 eV of the edge.", "Spin–orbit coupling on its heavy atoms can change the masses markedly.", "Coordinates of k are in the reciprocal axes of the conventional cell.", "The remaining notes are on the crystal's structure and ground state.", "The gap in r²SCAN is typically 20 to 30% too narrow, by our tests."], "caution": "Some of these results are doubtful; see the notes after them.", "structure": {"cell": {"a": 8.449, "b": 8.488, "c": 6.778, "beta": 125.78}, "sites": [["Li", "4a", 0, 0.1543, 0], ["Ga", "4a", 0.0455, 0.3896, 0.4993], ["Te", "4a", 0.166, 0.1296, 0.7499], ["S", "4a", 0.1469, 0.3914, 0.2484]], "relaxed_in": "r²SCAN", "starting_structure": "a calculated one from the Open Quantum Materials Database"}, "values": {"electron_mass_mₑ": 0.57, "electron_masses_by_direction_mₑ": {"at 8° from c": 0.37, "along b": 0.59, "at 8° from the normal to the bc plane": 1.1}, "electron_density_of_states_mass_mₑ": 0.87, "effective_density_of_conduction_states_at_300_K_per_cm3": 2e+19, "conduction_bottom_at": "zone-boundary point k = (0, 1, 0)", "distance_to_the_next_conduction_band_eV": 0.16, "hole_mass_mₑ": 1.0, "hole_masses_by_direction_mₑ": {"at 3° from c": 0.46, "along b": 1.8, "at 3° from the normal to the bc plane": 4.5}, "hole_density_of_states_mass_mₑ": 2.4, "effective_density_of_valence_states_at_300_K_per_cm3": 9.1e+19, "valence_top_at": "zone-boundary point k = (0, 1, 0)", "distance_to_the_next_valence_band_eV": 0.31}, "ground_state": {"method": "r²SCAN", "program": "dft", "energy_above_hull_meV_per_atom": 28, "magnetic_order": "none"}, "notes_on_the_results": {"notes": ["HSE06 puts the conduction bottom at Γ, so the electrons' masses may differ from these.", "HSE06 puts the valence top at Γ, so the holes' masses may differ from these."]}, "run_times": {"this_property": ["r²SCAN single point with band energies (8 atoms, 48 k-points, bands at 88 k-points): 19 s on 4 vCPUs (Intel Xeon).", "r²SCAN single point with band energies, 4 runs (8 atoms, 48 k-points): from 13 s (bands at 320 k-points) to 23 s (bands at 283 k-points) on 16 vCPUs (Intel Xeon), summing to 74 s.", "BoltzTraP2, band interpolation and Boltzmann transport (8 atoms, 5 bands, 605 irreducible k-points): 9 s on 4 vCPUs (AMD EPYC).", "Together these used 22 vCPU-minutes."]}}